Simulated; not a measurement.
{"material": "VAu₂ on GaSb(110)", "family": "metallic compounds on III–V and II–VI semiconductors", "design": {"semiconductor": "GaSb", "face": "(110)", "contact": "VAu2"}, "method": "Our DFT code. The contact is strained by up to 7% to fit the semiconductor's face, in up to eight orientations. For each, the learned potential PET-MAD searches where the two crystals end and how their outer atoms lie. Cells are ranked by its interface energy plus its energy for straining 1 nm of the contact. The lowest four, of those within 0.4 J/m² of the lowest, are relaxed in r²SCAN with PAW at 480 eV. Each alternates semiconductor and contact, with no vacuum and two interfaces, which are searched separately. Unless the face is polar, its barrier is the mean of the two. The electrostatic potential in the semiconductor's middle places the bulk's HSE06 band edges against r²SCAN's Fermi level, and the result is the mean over the cells. A cell's k-mesh is shifted to leave out the zone's centre and its other high-symmetry points, so that r²SCAN's narrow gap holds the Fermi level back less. VASP supplied the edges' small steps from the k-mesh to the true extrema, and the valence edge's rise by spin–orbit coupling.", "check_against_measurements": {"summary": "This method failed its comparison with measurements on such contacts. Against 47 published barriers of cleanly laid contacts on III–V crystals, nearly all pure metals and two on an antimony-covered face, it was 0.30 eV off (root mean square), and 0.19 eV too low on average. The difference between two contacts on one crystal was 0.22 eV off, which is worse than the 0.17 eV of predicting none, though the difference between two semiconductors under one metal did beat that. These compounds, the ordered alloys and interface energies are unchecked. So these values are this method's, and aren't known to be a real contact's.", "properties": {}}, "no_result": "2 of its 2 cells gave no result, as their electrons didn't reach self-consistency, their distances or energies were impossible, or their runs were lost.", "run_times": ["structure search with the learned potential PET-MAD, 2 runs (186 to 187 atoms): 895 to 1,032 s each on 16 vCPUs (AMD EPYC, Intel Xeon).", "r²SCAN relaxation in our DFT code, 2 runs (186 to 187 atoms): 477 to 545 s each on 60 vCPUs (AMD EPYC)."]}